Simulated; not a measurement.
{"series": "A molecule breaks one of a surface atom's bonds (the etchant: HCl; the proton's relay: none; the surface: Si₀.₅Ge₀.₅(100)-(2×1), with one Cl on each dimer atom; the site: 1; the atom's end groups: Cl₂; the atom's bonds to the solid: 2; the earlier steps: 1 × Cl₂; the kind of bond: one to the solid)", "what_changes": "the bond", "about": "These values are gathered from the members' own records, and the series may have further members that aren't given here. A pair of members is compared in the methods that have both. The methods disagree on it if two put it in opposite orders, each by more than any stated margin, and it's otherwise too close to tell if one is within that margin. Signs are counted likewise. A percentage is null where the mean size is within the margin. Agreement between methods doesn't show that they're right.", "quantities": [{"quantity": "the barrier from the lowest earlier minimum on the surface to the saddle, in eV", "methods_and_checks": [{"for": ["to *Ge (a back bond)"], "about": "Plane-wave PAW DFT on slabs in the DFT code, with no zero-point terms. A learned potential proposed the structures, r²SCAN+rVV10 converged them, and any other method is a single point on those. Where 17 saddles from the same search were set against experiments, mostly for small molecules on silicon and metals, r²SCAN+rVV10's energy from the gas was off by 0.38 eV on average (70% of their mean size), and too low in 16. Against seven measured activation energies of eliminations from silanes, halodisilanes and germanes in the gas, r²SCAN+rVV10 with zero-point terms was off by 0.18 eV on average (8%), and missed our mark on the changes between like reactions (0.28 eV off, or about 100% of their mean size). On those molecules ωB97M-V (7%) and CCSD(T) (5%) met our marks. The highest step of one atom's removal didn't predict the measured activation energies of eight whole etches of Si and SiO₂, and missed our mark. Three of those, all by halogens or their atoms, had a stage for which no path to a stable product was found, and the other five were off by 0.8 eV on average (about 80%). RPBE has no dispersion term, so can put a state that dispersion binds, as it does a large adsorbed molecule, far too high. The methods' agreement is therefore also counted without it."}, {"for": ["to *Si (a back bond)"], "about": "Plane-wave PAW DFT on slabs in the DFT code, with no zero-point terms. A learned potential proposed the structures, r²SCAN+rVV10 converged them, and any other method is a single point on those. Where 17 saddles from the same search were set against experiments, mostly for small molecules on silicon and metals, r²SCAN+rVV10's energy from the gas was off by 0.38 eV on average (70% of their mean size), and too low in 16. Against seven measured activation energies of eliminations from silanes, halodisilanes and germanes in the gas, r²SCAN+rVV10 with zero-point terms was off by 0.18 eV on average (8%), and missed our mark on the changes between like reactions (0.28 eV off, or about 100% of their mean size). On those molecules ωB97M-V (7%) and CCSD(T) (5%) met our marks. The highest step of one atom's removal didn't predict the measured activation energies of eight whole etches of Si and SiO₂, and missed our mark. Three of those, all by halogens or their atoms, had a stage for which no path to a stable product was found, and the other five were off by 0.8 eV on average (about 80%). RPBE has no dispersion term, so can put a state that dispersion binds, as it does a large adsorbed molecule, far too high. The methods' agreement is therefore also counted without it. A value “on a cluster” is a hybrid's on the slab, corrected to the named method on a cluster that is cut from it, and so isn't independent of that hybrid's."}], "members": [{"member": "to *Ge (a back bond)", "note": "Its own record lists a doubt. Its layer is crowded, and the value includes that strain or its relief. A proton is held on the way by the surface's own Cl, so the surface helps this path as a base or a relay would. ", "r²SCAN+rVV10": 1.5, "HSE06-D3(BJ)": 1.55, "rev-vdW-DF2": 1.44, "RPBE": 1.92, "ωB97M-V": 1.44}, {"member": "to *Si (a back bond)", "note": "Its own record lists a doubt. Its layer is crowded, and the value includes that strain or its relief. A proton is held on the way by the surface's own Cl, so the surface helps this path as a base or a relay would. ", "r²SCAN+rVV10": 1.34, "CCSD(T) on a cluster": 1.55, "HSE06-D3(BJ)": 1.38, "rev-vdW-DF2": 1.36, "RPBE": 1.83, "ωB97M-V on a cluster": 1.43}], "agreement": {"margin": 0.03, "all methods but RPBE and CCSD(T) on a cluster and ωB97M-V on a cluster": {"on_each_member's_sign": {"agree": 2, "disagree": 0}, "on_each_pair's_order": {"agree": 1, "disagree": 0}}, "all methods": {"on_each_member's_sign": {"agree": 2, "disagree": 0}, "on_each_pair's_order": {"agree": 1, "disagree": 0}}, "HSE06-D3(BJ) against r²SCAN+rVV10": {"on_each_member's_sign": {"agree": 2, "disagree": 0}, "on_each_pair's_order": {"agree": 1, "disagree": 0}, "mean_difference": 0.045, "mean_absolute_difference_as_percent_of_the_mean_size": 3.2, "mean_absolute_difference_in_changes_between_members_as_percent_of_their_mean_size": 6.3}, "rev-vdW-DF2 against r²SCAN+rVV10": {"on_each_member's_sign": {"agree": 2, "disagree": 0}, "on_each_pair's_order": {"agree": 1, "disagree": 0}, "mean_difference": -0.02, "mean_absolute_difference_as_percent_of_the_mean_size": 2.8, "mean_absolute_difference_in_changes_between_members_as_percent_of_their_mean_size": 50.0}, "RPBE against r²SCAN+rVV10": {"on_each_member's_sign": {"agree": 2, "disagree": 0}, "on_each_pair's_order": {"agree": 1, "disagree": 0}, "mean_difference": 0.455, "mean_absolute_difference_as_percent_of_the_mean_size": 32.0, "mean_absolute_difference_in_changes_between_members_as_percent_of_their_mean_size": 43.8}}}, {"quantity": "the largest rise on the whole way from the reactants to the products, any desorption included, in eV", "methods_and_checks": [{"for": ["to *Ge (a back bond)"], "about": "Plane-wave PAW DFT on slabs in the DFT code, with no zero-point terms. A learned potential proposed the structures, r²SCAN+rVV10 converged them, and any other method is a single point on those. Where 17 saddles from the same search were set against experiments, mostly for small molecules on silicon and metals, r²SCAN+rVV10's energy from the gas was off by 0.38 eV on average (70% of their mean size), and too low in 16. Against seven measured activation energies of eliminations from silanes, halodisilanes and germanes in the gas, r²SCAN+rVV10 with zero-point terms was off by 0.18 eV on average (8%), and missed our mark on the changes between like reactions (0.28 eV off, or about 100% of their mean size). On those molecules ωB97M-V (7%) and CCSD(T) (5%) met our marks. The highest step of one atom's removal didn't predict the measured activation energies of eight whole etches of Si and SiO₂, and missed our mark. Three of those, all by halogens or their atoms, had a stage for which no path to a stable product was found, and the other five were off by 0.8 eV on average (about 80%). RPBE has no dispersion term, so can put a state that dispersion binds, as it does a large adsorbed molecule, far too high. The methods' agreement is therefore also counted without it."}, {"for": ["to *Si (a back bond)"], "about": "Plane-wave PAW DFT on slabs in the DFT code, with no zero-point terms. A learned potential proposed the structures, r²SCAN+rVV10 converged them, and any other method is a single point on those. Where 17 saddles from the same search were set against experiments, mostly for small molecules on silicon and metals, r²SCAN+rVV10's energy from the gas was off by 0.38 eV on average (70% of their mean size), and too low in 16. Against seven measured activation energies of eliminations from silanes, halodisilanes and germanes in the gas, r²SCAN+rVV10 with zero-point terms was off by 0.18 eV on average (8%), and missed our mark on the changes between like reactions (0.28 eV off, or about 100% of their mean size). On those molecules ωB97M-V (7%) and CCSD(T) (5%) met our marks. The highest step of one atom's removal didn't predict the measured activation energies of eight whole etches of Si and SiO₂, and missed our mark. Three of those, all by halogens or their atoms, had a stage for which no path to a stable product was found, and the other five were off by 0.8 eV on average (about 80%). RPBE has no dispersion term, so can put a state that dispersion binds, as it does a large adsorbed molecule, far too high. The methods' agreement is therefore also counted without it. A value “on a cluster” is a hybrid's on the slab, corrected to the named method on a cluster that is cut from it, and so isn't independent of that hybrid's."}], "members": [{"member": "to *Ge (a back bond)", "note": "Its own record lists a doubt. Its layer is crowded, and the value includes that strain or its relief. A proton is held on the way by the surface's own Cl, so the surface helps this path as a base or a relay would. ", "r²SCAN+rVV10": 1.5, "HSE06-D3(BJ)": 1.55, "rev-vdW-DF2": 1.44, "RPBE": 1.98, "ωB97M-V": 1.44}, {"member": "to *Si (a back bond)", "note": "Its own record lists a doubt. Its layer is crowded, and the value includes that strain or its relief. A proton is held on the way by the surface's own Cl, so the surface helps this path as a base or a relay would. ", "r²SCAN+rVV10": 1.34, "CCSD(T) on a cluster": 1.55, "HSE06-D3(BJ)": 1.38, "rev-vdW-DF2": 1.36, "RPBE": 1.89, "ωB97M-V on a cluster": 1.43}], "agreement": {"margin": 0.03, "all methods but RPBE and CCSD(T) on a cluster and ωB97M-V on a cluster": {"on_each_member's_sign": {"agree": 2, "disagree": 0}, "on_each_pair's_order": {"agree": 1, "disagree": 0}}, "all methods": {"on_each_member's_sign": {"agree": 2, "disagree": 0}, "on_each_pair's_order": {"agree": 1, "disagree": 0}}, "HSE06-D3(BJ) against r²SCAN+rVV10": {"on_each_member's_sign": {"agree": 2, "disagree": 0}, "on_each_pair's_order": {"agree": 1, "disagree": 0}, "mean_difference": 0.045, "mean_absolute_difference_as_percent_of_the_mean_size": 3.2, "mean_absolute_difference_in_changes_between_members_as_percent_of_their_mean_size": 6.3}, "rev-vdW-DF2 against r²SCAN+rVV10": {"on_each_member's_sign": {"agree": 2, "disagree": 0}, "on_each_pair's_order": {"agree": 1, "disagree": 0}, "mean_difference": -0.02, "mean_absolute_difference_as_percent_of_the_mean_size": 2.8, "mean_absolute_difference_in_changes_between_members_as_percent_of_their_mean_size": 50.0}, "RPBE against r²SCAN+rVV10": {"on_each_member's_sign": {"agree": 2, "disagree": 0}, "on_each_pair's_order": {"agree": 1, "disagree": 0}, "mean_difference": 0.515, "mean_absolute_difference_as_percent_of_the_mean_size": 36.3, "mean_absolute_difference_in_changes_between_members_as_percent_of_their_mean_size": 43.7}}}, {"quantity": "the saddle's energy from the gas, in eV", "methods_and_checks": [{"for": ["to *Ge (a back bond)"], "about": "Plane-wave PAW DFT on slabs in the DFT code, with no zero-point terms. A learned potential proposed the structures, r²SCAN+rVV10 converged them, and any other method is a single point on those. Where 17 saddles from the same search were set against experiments, mostly for small molecules on silicon and metals, r²SCAN+rVV10's energy from the gas was off by 0.38 eV on average (70% of their mean size), and too low in 16. Against seven measured activation energies of eliminations from silanes, halodisilanes and germanes in the gas, r²SCAN+rVV10 with zero-point terms was off by 0.18 eV on average (8%), and missed our mark on the changes between like reactions (0.28 eV off, or about 100% of their mean size). On those molecules ωB97M-V (7%) and CCSD(T) (5%) met our marks. The highest step of one atom's removal didn't predict the measured activation energies of eight whole etches of Si and SiO₂, and missed our mark. Three of those, all by halogens or their atoms, had a stage for which no path to a stable product was found, and the other five were off by 0.8 eV on average (about 80%). RPBE has no dispersion term, so can put a state that dispersion binds, as it does a large adsorbed molecule, far too high. The methods' agreement is therefore also counted without it."}, {"for": ["to *Si (a back bond)"], "about": "Plane-wave PAW DFT on slabs in the DFT code, with no zero-point terms. A learned potential proposed the structures, r²SCAN+rVV10 converged them, and any other method is a single point on those. Where 17 saddles from the same search were set against experiments, mostly for small molecules on silicon and metals, r²SCAN+rVV10's energy from the gas was off by 0.38 eV on average (70% of their mean size), and too low in 16. Against seven measured activation energies of eliminations from silanes, halodisilanes and germanes in the gas, r²SCAN+rVV10 with zero-point terms was off by 0.18 eV on average (8%), and missed our mark on the changes between like reactions (0.28 eV off, or about 100% of their mean size). On those molecules ωB97M-V (7%) and CCSD(T) (5%) met our marks. The highest step of one atom's removal didn't predict the measured activation energies of eight whole etches of Si and SiO₂, and missed our mark. Three of those, all by halogens or their atoms, had a stage for which no path to a stable product was found, and the other five were off by 0.8 eV on average (about 80%). RPBE has no dispersion term, so can put a state that dispersion binds, as it does a large adsorbed molecule, far too high. The methods' agreement is therefore also counted without it. A value “on a cluster” is a hybrid's on the slab, corrected to the named method on a cluster that is cut from it, and so isn't independent of that hybrid's."}], "members": [{"member": "to *Ge (a back bond)", "note": "Its own record lists a doubt. Its layer is crowded, and the value includes that strain or its relief. A proton is held on the way by the surface's own Cl, so the surface helps this path as a base or a relay would. ", "r²SCAN+rVV10": 1.31, "HSE06-D3(BJ)": 1.36, "rev-vdW-DF2": 1.28, "RPBE": 1.98, "ωB97M-V": 1.26}, {"member": "to *Si (a back bond)", "note": "Its own record lists a doubt. Its layer is crowded, and the value includes that strain or its relief. A proton is held on the way by the surface's own Cl, so the surface helps this path as a base or a relay would. ", "r²SCAN+rVV10": 1.17, "CCSD(T) on a cluster": 1.38, "HSE06-D3(BJ)": 1.2, "rev-vdW-DF2": 1.2, "RPBE": 1.89, "ωB97M-V on a cluster": 1.26}], "agreement": {"margin": 0.03, "all methods but RPBE and CCSD(T) on a cluster and ωB97M-V on a cluster": {"on_each_member's_sign": {"agree": 2, "disagree": 0}, "on_each_pair's_order": {"agree": 1, "disagree": 0}}, "all methods": {"on_each_member's_sign": {"agree": 2, "disagree": 0}, "on_each_pair's_order": {"agree": 1, "disagree": 0}}, "HSE06-D3(BJ) against r²SCAN+rVV10": {"on_each_member's_sign": {"agree": 2, "disagree": 0}, "on_each_pair's_order": {"agree": 1, "disagree": 0}, "mean_difference": 0.04, "mean_absolute_difference_as_percent_of_the_mean_size": 3.2, "mean_absolute_difference_in_changes_between_members_as_percent_of_their_mean_size": 14.3}, "rev-vdW-DF2 against r²SCAN+rVV10": {"on_each_member's_sign": {"agree": 2, "disagree": 0}, "on_each_pair's_order": {"agree": 1, "disagree": 0}, "mean_difference": 0.0, "mean_absolute_difference_as_percent_of_the_mean_size": 2.4, "mean_absolute_difference_in_changes_between_members_as_percent_of_their_mean_size": 42.9}, "RPBE against r²SCAN+rVV10": {"on_each_member's_sign": {"agree": 2, "disagree": 0}, "on_each_pair's_order": {"agree": 1, "disagree": 0}, "mean_difference": 0.695, "mean_absolute_difference_as_percent_of_the_mean_size": 56.0, "mean_absolute_difference_in_changes_between_members_as_percent_of_their_mean_size": 35.7}}}, {"quantity": "the adsorption energy, in eV", "methods_and_checks": [{"for": ["to *Ge (a back bond)"], "about": "Plane-wave PAW DFT on slabs in the DFT code, with no zero-point terms. A learned potential proposed the structures, r²SCAN+rVV10 converged them, and any other method is a single point on those. Where 17 saddles from the same search were set against experiments, mostly for small molecules on silicon and metals, r²SCAN+rVV10's energy from the gas was off by 0.38 eV on average (70% of their mean size), and too low in 16. Against seven measured activation energies of eliminations from silanes, halodisilanes and germanes in the gas, r²SCAN+rVV10 with zero-point terms was off by 0.18 eV on average (8%), and missed our mark on the changes between like reactions (0.28 eV off, or about 100% of their mean size). On those molecules ωB97M-V (7%) and CCSD(T) (5%) met our marks. The highest step of one atom's removal didn't predict the measured activation energies of eight whole etches of Si and SiO₂, and missed our mark. Three of those, all by halogens or their atoms, had a stage for which no path to a stable product was found, and the other five were off by 0.8 eV on average (about 80%). RPBE has no dispersion term, so can put a state that dispersion binds, as it does a large adsorbed molecule, far too high. The methods' agreement is therefore also counted without it."}, {"for": ["to *Si (a back bond)"], "about": "Plane-wave PAW DFT on slabs in the DFT code, with no zero-point terms. A learned potential proposed the structures, r²SCAN+rVV10 converged them, and any other method is a single point on those. Where 17 saddles from the same search were set against experiments, mostly for small molecules on silicon and metals, r²SCAN+rVV10's energy from the gas was off by 0.38 eV on average (70% of their mean size), and too low in 16. Against seven measured activation energies of eliminations from silanes, halodisilanes and germanes in the gas, r²SCAN+rVV10 with zero-point terms was off by 0.18 eV on average (8%), and missed our mark on the changes between like reactions (0.28 eV off, or about 100% of their mean size). On those molecules ωB97M-V (7%) and CCSD(T) (5%) met our marks. The highest step of one atom's removal didn't predict the measured activation energies of eight whole etches of Si and SiO₂, and missed our mark. Three of those, all by halogens or their atoms, had a stage for which no path to a stable product was found, and the other five were off by 0.8 eV on average (about 80%). RPBE has no dispersion term, so can put a state that dispersion binds, as it does a large adsorbed molecule, far too high. The methods' agreement is therefore also counted without it. A value “on a cluster” is a hybrid's on the slab, corrected to the named method on a cluster that is cut from it, and so isn't independent of that hybrid's."}], "members": [{"member": "to *Ge (a back bond)", "note": "Its own record lists a doubt. Its layer is crowded, and the value includes that strain or its relief.", "r²SCAN+rVV10": -0.18, "HSE06-D3(BJ)": -0.19, "rev-vdW-DF2": -0.16, "RPBE": 0.06, "ωB97M-V": -0.18}, {"member": "to *Si (a back bond)", "note": "Its own record lists a doubt. Its layer is crowded, and the value includes that strain or its relief.", "r²SCAN+rVV10": -0.17, "CCSD(T) on a cluster": -0.17, "HSE06-D3(BJ)": -0.18, "rev-vdW-DF2": -0.16, "RPBE": 0.06, "ωB97M-V on a cluster": -0.17}], "agreement": {"margin": 0.03, "all methods but RPBE and CCSD(T) on a cluster and ωB97M-V on a cluster": {"on_each_member's_sign": {"agree": 2, "disagree": 0}, "on_each_pair's_order": {"agree": 0, "disagree": 0, "too_close_to_tell": 1}}, "all methods": {"on_each_member's_sign": {"agree": 0, "disagree": 2}, "on_each_pair's_order": {"agree": 0, "disagree": 0, "too_close_to_tell": 1}}, "HSE06-D3(BJ) against r²SCAN+rVV10": {"on_each_member's_sign": {"agree": 2, "disagree": 0}, "on_each_pair's_order": {"agree": 0, "disagree": 0, "too_close_to_tell": 1}, "mean_difference": -0.01, "mean_absolute_difference_as_percent_of_the_mean_size": 5.7, "mean_absolute_difference_in_changes_between_members_as_percent_of_their_mean_size": null}, "rev-vdW-DF2 against r²SCAN+rVV10": {"on_each_member's_sign": {"agree": 2, "disagree": 0}, "on_each_pair's_order": {"agree": 0, "disagree": 0, "too_close_to_tell": 1}, "mean_difference": 0.015, "mean_absolute_difference_as_percent_of_the_mean_size": 8.6, "mean_absolute_difference_in_changes_between_members_as_percent_of_their_mean_size": null}, "RPBE against r²SCAN+rVV10": {"on_each_member's_sign": {"agree": 0, "disagree": 2}, "on_each_pair's_order": {"agree": 0, "disagree": 0, "too_close_to_tell": 1}, "mean_difference": 0.235, "mean_absolute_difference_as_percent_of_the_mean_size": 134.3, "mean_absolute_difference_in_changes_between_members_as_percent_of_their_mean_size": null}}}, {"quantity": "the reaction energy, in eV", "methods_and_checks": [{"for": ["to *Ge (a back bond)"], "about": "Plane-wave PAW DFT on slabs in the DFT code, with no zero-point terms. A learned potential proposed the structures, r²SCAN+rVV10 converged them, and any other method is a single point on those. Where 17 saddles from the same search were set against experiments, mostly for small molecules on silicon and metals, r²SCAN+rVV10's energy from the gas was off by 0.38 eV on average (70% of their mean size), and too low in 16. Against seven measured activation energies of eliminations from silanes, halodisilanes and germanes in the gas, r²SCAN+rVV10 with zero-point terms was off by 0.18 eV on average (8%), and missed our mark on the changes between like reactions (0.28 eV off, or about 100% of their mean size). On those molecules ωB97M-V (7%) and CCSD(T) (5%) met our marks. The highest step of one atom's removal didn't predict the measured activation energies of eight whole etches of Si and SiO₂, and missed our mark. Three of those, all by halogens or their atoms, had a stage for which no path to a stable product was found, and the other five were off by 0.8 eV on average (about 80%). RPBE has no dispersion term, so can put a state that dispersion binds, as it does a large adsorbed molecule, far too high. The methods' agreement is therefore also counted without it."}, {"for": ["to *Si (a back bond)"], "about": "Plane-wave PAW DFT on slabs in the DFT code, with no zero-point terms. A learned potential proposed the structures, r²SCAN+rVV10 converged them, and any other method is a single point on those. Where 17 saddles from the same search were set against experiments, mostly for small molecules on silicon and metals, r²SCAN+rVV10's energy from the gas was off by 0.38 eV on average (70% of their mean size), and too low in 16. Against seven measured activation energies of eliminations from silanes, halodisilanes and germanes in the gas, r²SCAN+rVV10 with zero-point terms was off by 0.18 eV on average (8%), and missed our mark on the changes between like reactions (0.28 eV off, or about 100% of their mean size). On those molecules ωB97M-V (7%) and CCSD(T) (5%) met our marks. The highest step of one atom's removal didn't predict the measured activation energies of eight whole etches of Si and SiO₂, and missed our mark. Three of those, all by halogens or their atoms, had a stage for which no path to a stable product was found, and the other five were off by 0.8 eV on average (about 80%). RPBE has no dispersion term, so can put a state that dispersion binds, as it does a large adsorbed molecule, far too high. The methods' agreement is therefore also counted without it. A value “on a cluster” is a hybrid's on the slab, corrected to the named method on a cluster that is cut from it, and so isn't independent of that hybrid's."}], "members": [{"member": "to *Ge (a back bond)", "note": "Its own record lists a doubt. Its layer is crowded, and the value includes that strain or its relief.", "r²SCAN+rVV10": -0.69, "HSE06-D3(BJ)": -0.61, "rev-vdW-DF2": -0.4, "RPBE": 0.29, "ωB97M-V": -0.91}, {"member": "to *Si (a back bond)", "note": "Its own record lists a doubt. Its layer is crowded, and the value includes that strain or its relief.", "r²SCAN+rVV10": -1.13, "CCSD(T) on a cluster": -1.1, "HSE06-D3(BJ)": -1.05, "rev-vdW-DF2": -0.88, "RPBE": -0.23, "ωB97M-V on a cluster": -1.2}], "agreement": {"margin": 0.03, "all methods but RPBE and CCSD(T) on a cluster and ωB97M-V on a cluster": {"on_each_member's_sign": {"agree": 2, "disagree": 0}, "on_each_pair's_order": {"agree": 1, "disagree": 0}}, "all methods": {"on_each_member's_sign": {"agree": 1, "disagree": 1}, "on_each_pair's_order": {"agree": 1, "disagree": 0}}, "HSE06-D3(BJ) against r²SCAN+rVV10": {"on_each_member's_sign": {"agree": 2, "disagree": 0}, "on_each_pair's_order": {"agree": 1, "disagree": 0}, "mean_difference": 0.08, "mean_absolute_difference_as_percent_of_the_mean_size": 8.8, "mean_absolute_difference_in_changes_between_members_as_percent_of_their_mean_size": 0.0}, "rev-vdW-DF2 against r²SCAN+rVV10": {"on_each_member's_sign": {"agree": 2, "disagree": 0}, "on_each_pair's_order": {"agree": 1, "disagree": 0}, "mean_difference": 0.27, "mean_absolute_difference_as_percent_of_the_mean_size": 29.7, "mean_absolute_difference_in_changes_between_members_as_percent_of_their_mean_size": 9.1}, "RPBE against r²SCAN+rVV10": {"on_each_member's_sign": {"agree": 1, "disagree": 1}, "on_each_pair's_order": {"agree": 1, "disagree": 0}, "mean_difference": 0.94, "mean_absolute_difference_as_percent_of_the_mean_size": 103.3, "mean_absolute_difference_in_changes_between_members_as_percent_of_their_mean_size": 18.2}}}]}